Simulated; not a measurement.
{"formula": "Sc4C2TeS", "space_group": "P-6m2", "property": "plasma frequency and Fermi velocity", "method": {"name": "r²SCAN", "program": "The DFT code and BoltzTraP2 26.3.1", "known_error": "In our tests on 28 metals, its plasma frequencies missed the measured ones by 13% in the median and were mostly too high, most of all in the magnets Fe and FeSn, at 1.7 and 2.6 times the measured."}, "notes": ["BoltzTraP2 interpolated the bands from 350 irreducible k-points. The sums over the Fermi surface are at 300 K, without spin–orbit coupling. The plasma frequency is Drude's, unscreened. All electrons are taken to have one mean free path λ, which isn't calculated. Correlations that make electrons heavier are left out."], "values": {"plasma_frequency_eV": 2.83, "rms_fermi_velocity_1e5_m_per_s": 5.44, "resistivity_times_mean_free_path_1e-16_ohm_m2": 35.9, "lowest_plasma_frequency_eV": 0.39, "highest_plasma_frequency_eV": 3.45, "resistivity_times_mean_free_path_along_best_axis_1e-16_ohm_m2": 24.2, "resistivity_times_mean_free_path_along_worst_axis_1e-16_ohm_m2": null}, "structure": {"cell": {"a": 3.501, "c": 12.613}, "sites": [["Sc", "2g", 0, 0, 0.3626], ["Sc", "2h", "1/3", "2/3", 0.1727], ["C", "2i", "2/3", "1/3", 0.2642], ["Te", "1a", 0, 0, 0], ["S", "1d", "1/3", "2/3", 0.5]], "relaxed_in": "r²SCAN", "starting_structure": "a calculated one from the Open Quantum Materials Database"}, "ground_state": {"method": "r²SCAN", "program": "dft", "energy_above_hull_meV_per_atom": 7, "magnetic_order": "none"}, "notes_on_the_results": {"notes": ["The plasma frequency is 3.45 eV in the ab plane and 0.39 along c, with a root mean square of 2.83. On their own k-mesh, these sums have 0.17 states per eV and atom at the Fermi level.", "The resistivity times λ is 24.2 × 10⁻¹⁶ Ω m² in the ab plane and 1100 along c, with a harmonic mean of 35.9. A product of over 999 isn't given as a value, since it is only rough, and the k-mesh's noise can make it far too low."]}, "run_times": {"this_property": ["r²SCAN single point with band energies, 2 runs (8 atoms, 484 k-points): 21 s (bands at 63 k-points) and 26 s (bands at 160 k-points) on 4 vCPUs (AMD EPYC).", "r²SCAN single point with band energies, 3 runs (8 atoms, 484 k-points): from 13 s to 21 s (both of those: bands at 320 k-points) on 16 vCPUs (AMD EPYC), summing to 48 s.", "BoltzTraP2, band interpolation and Boltzmann transport, 3 runs (8 atoms, 4 bands): from 5 s (63 irreducible k-points) to 6 s (350 irreducible k-points) on 4 vCPUs (AMD EPYC), summing to 17 s.", "Together these used 17 vCPU-minutes."]}}